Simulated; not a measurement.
{"material": "amorphous Ge₄₅Sb₁₁Se₂₉Te₁₅", "family": "selector and phase-change alloys", "design": {"base": "Ge", "second": "Sb", "second_percent": 11, "third": "Se", "third_percent": 29, "fourth": "Te", "fourth_percent": 15}, "nominal_atomic_percent": {"Ge": 45.0, "Sb": 11.0, "Se": 29.0, "Te": 15.0}, "method": "One cell of this glass, which learned potentials quenched from the melt and DFT then relaxed. One cell's values scatter about the glass's. The melts were cooled under a load, which was chosen to bring six trial glasses near their measured densities. So fast a quench leaves more disorder than a real glass has, and the composition may really crystallise or unmix. VASP then calculated the cells in r²SCAN+rVV10 at one k-point, without spin. A cell counts as relaxed if no force is over 0.15 eV/Å. A learned potential proposes how the ions follow a strain or a field, and directions in which it slides are pinned. That can leave one cell's modulus a fifth too high. The moduli are Voigt's averages, an upper bound. Neighbours are counted within 0.4 Å of the sum of their covalent radii but not across four-membered rings, and their means are over the atoms. The mean bond length averages each kind of bond's median. The formation energy is from the elements' crystals and molecules, whose runs had their own cutoff and k-meshes, with no correction. The electrons' responses are plain r²SCAN's. The spectrum is of independent electrons on a finer mesh, with the empty bands raised by HSE06's shift. Tauc's line is fitted where α is 100,000 to 400,000 per cm. The index is at 1550 nm, from that spectrum alone. The index leaves out the defects' absorption, below the Tauc gap or under 0.25 eV in r²SCAN. A nearly gapless cell's index can be a fifth from the others'.", "check_against_measurements": {"summary": "Against measurements on chalcogenide films and glasses, this method's mean error, and its root-mean-square error in a change, were: density 3% low and 4% (32 cases, and 1 with no value); Young's modulus 14% low and 20% (32 cases); index 7% high and 11% (18 cases); dielectric constant κ 4% high and 24% (8 cases, and 2 with no value); Tauc gap 22% low and 29% (27 cases). Over amorphous materials of all sorts, they were 1% high and 2% for 50 bond lengths, and 1% high and 13% for 53 coordination numbers. Between like materials the Tauc gap did no better than predicting no change. There were too few cases to judge dielectric constant κ. No formation energy or thermal conductivity was compared.", "properties": {"density": {"bar": "met", "least_change_taken_as_resolved": "10%"}, "Young's modulus": {"bar": "missed, with an error in a change of 20%, against a bar of 13% and 44% for predicting no change", "least_change_taken_as_resolved": "22%"}, "refractive index": {"bar": "missed, with an error in a change of 11%, against a bar of 3.5% and 22% for predicting no change", "least_change_taken_as_resolved": "13%"}, "mean bond length": {"bar": "missed, with an error in a change of 2.7% among films, against a bar of 2% and 22% for predicting no change", "least_change_taken_as_resolved": "4%"}, "mean coordination number": {"bar": "missed, with an error in a change of 13% (15% among films), against a bar of 10% and 69% for predicting no change", "least_change_taken_as_resolved": "17%"}}, "failed": {"Tauc gap, between like materials": "an error in a change of 29%, against a bar of 9% and 24% for predicting no change"}}, "atoms_in_the_cell": {"Ge": 44, "Sb": 10, "Se": 28, "Te": 15}, "density_g_per_cm3": 5.241, "youngs_modulus_gpa": 33.759, "mean_coordination": 3.031, "mean_bond_length_angstrom": 2.597, "formation_energy_ev_per_atom": -0.026, "bulk_modulus_gpa": 24.92, "shear_modulus_gpa": 13.247, "failures": [], "structure_from_the_learned_potential": {"cubic_cell_side_angstrom": 13.986, "positions_angstrom": {"Ge": [[7.368, 13.413, 5.08], [5.886, 8.341, 12.438], [2.063, 3.766, 12.243], [1.376, 3.013, 5.1], [12.782, 5.677, 8.241], [13.372, 2.025, 0.567], [10.95, 13.908, 12.423], [8.019, 3.002, 1.956], [12.322, 3.117, 12.582], [12.495, 7.318, 1.989], [1.992, 11.413, 10.048], [1.753, 7.363, 5.271], [4.729, 5.987, 3.097], [12.05, 10.688, 13.577], [8.2, 9.43, 9.751], [11.323, 7.636, 11.641], [12.015, 11.015, 8.187], [1.004, 2.961, 8.853], [10.505, 12.148, 4.178], [10.134, 4.403, 1.317], [5.578, 7.092, 5.81], [5.166, 5.306, 0.763], [2.214, 8.626, 7.541], [13.473, 6.762, 4.273], [8.927, 10.747, 11.825], [2.435, 13.512, 12.835], [6.456, 3.46, 5.686], [12.944, 13.05, 3.974], [5.24, 10.645, 0.919], [3.869, 0.933, 9.85], [2.973, 5.124, 4.744], [3.278, 5.691, 13.236], [13.854, 10.08, 10.034], [12.398, 9.741, 1.953], [12.865, 3.284, 5.698], [5.836, 12.726, 11.74], [2.065, 13.656, 5.774], [5.197, 8.53, 2.414], [12.228, 3.382, 2.246], [13.75, 10.621, 3.848], [10.19, 8.817, 5.261], [6.583, 1.3, 8.27], [1.726, 1.8, 13.718], [13.884, 5.684, 0.617]], "Sb": [[5.423, 0.518, 1.693], [4.297, 10.588, 11.185], [5.517, 11.316, 5.39], [1.3, 0.979, 3.378], [12.114, 13.677, 0.854], [9.003, 3.667, 6.915], [3.248, 2.42, 1.819], [6.016, 10.594, 8.368], [7.598, 12.313, 13.694], [6.29, 5.783, 9.283]], "Se": [[2.515, 1.871, 6.979], [3.273, 3.354, 10.17], [6.657, 7.274, 0.662], [11.931, 5.601, 5.723], [4.216, 12.319, 2.441], [10.214, 6.637, 2.194], [7.754, 7.267, 10.947], [1.572, 13.818, 10.437], [11.393, 2.179, 4.139], [10.843, 11.988, 10.956], [4.542, 4.69, 6.611], [4.94, 0.909, 12.098], [4.63, 8.095, 7.954], [6.584, 3.595, 0.003], [0.209, 4.658, 2.994], [3.279, 10.093, 13.571], [10.188, 10.03, 2.965], [10.355, 4.428, 12.893], [1.916, 7.039, 0.638], [9.831, 8.981, 13.184], [1.044, 8.013, 9.518], [6.752, 9.297, 4.274], [13.394, 9.051, 12.259], [4.123, 6.938, 11.419], [12.011, 1.417, 10.929], [1.119, 5.12, 7.656], [2.415, 11.073, 7.669], [8.744, 13.445, 3.129]], "Te": [[0.43, 12.196, 0.31], [11.858, 2.993, 8.085], [7.23, 5.049, 3.683], [7.357, 13.027, 9.629], [7.93, 6.718, 7.149], [13.419, 13.597, 6.49], [9.47, 11.183, 6.434], [2.21, 9.526, 3.75], [5.404, 1.224, 4.589], [10.678, 8.669, 9.064], [13.844, 4.835, 11.293], [8.925, 0.698, 6.896], [8.055, 3.307, 9.578], [12.834, 9.323, 6.019], [8.633, 0.924, 12.967]]}}, "structure_relaxed_by_dft": {"cubic_cell_side_angstrom": 13.934, "positions_angstrom": {"Ge": [[7.369, 13.231, 5.066], [5.864, 8.363, 12.345], [2.082, 3.726, 12.272], [1.407, 3.167, 5.402], [12.652, 5.838, 7.856], [13.3, 2.0, 0.533], [10.961, 13.8, 12.434], [8.06, 3.005, 2.004], [12.281, 3.051, 12.446], [12.538, 7.338, 2.024], [2.045, 11.335, 9.878], [1.741, 7.381, 5.203], [4.799, 6.085, 3.108], [12.053, 10.623, 13.592], [8.107, 9.287, 9.817], [11.418, 7.469, 11.815], [11.994, 10.799, 8.542], [0.933, 2.978, 8.958], [10.457, 12.085, 4.253], [10.179, 4.343, 1.339], [5.691, 7.21, 5.694], [5.234, 5.33, 0.786], [2.173, 8.611, 7.411], [13.38, 6.745, 4.306], [8.938, 10.475, 11.925], [2.477, 13.333, 12.899], [6.398, 3.489, 5.621], [12.882, 13.016, 3.942], [5.022, 10.755, 0.746], [3.881, 0.824, 9.851], [3.055, 5.195, 4.71], [3.317, 5.658, 13.242], [0.009, 9.874, 10.071], [12.348, 9.764, 2.082], [12.876, 2.41, 5.917], [5.941, 12.572, 11.555], [2.123, 13.662, 5.667], [5.053, 8.612, 2.316], [12.209, 3.298, 2.321], [13.654, 10.61, 4.048], [9.995, 8.778, 5.327], [6.52, 1.3, 8.142], [1.716, 1.727, 13.704], [13.902, 5.681, 0.668]], "Sb": [[5.353, 0.716, 1.592], [4.489, 10.47, 10.686], [5.189, 11.521, 5.157], [1.217, 1.142, 3.456], [12.103, 13.573, 0.91], [8.969, 3.78, 6.848], [3.151, 2.54, 1.875], [6.085, 10.769, 7.892], [7.543, 12.105, 13.671], [6.322, 5.839, 9.259]], "Se": [[2.641, 1.775, 7.01], [3.244, 3.273, 10.166], [6.624, 7.373, 0.645], [11.74, 5.601, 5.561], [3.777, 12.596, 1.885], [10.262, 6.604, 2.119], [7.803, 7.095, 11.067], [1.576, 13.695, 10.386], [11.2, 2.106, 4.145], [10.739, 11.875, 11.012], [4.576, 4.798, 6.602], [4.993, 0.773, 12.103], [4.618, 8.316, 7.705], [6.666, 3.635, 0.008], [0.199, 4.598, 3.025], [3.275, 10.112, 13.147], [10.086, 9.964, 3.008], [10.265, 4.257, 12.84], [1.996, 7.024, 0.75], [9.941, 8.808, 13.352], [1.228, 7.853, 9.465], [6.545, 9.435, 4.181], [13.483, 8.949, 12.332], [4.129, 6.885, 11.399], [11.92, 1.32, 10.826], [1.078, 4.992, 7.471], [2.028, 11.02, 7.428], [8.727, 13.34, 3.1]], "Te": [[0.478, 12.076, 0.412], [11.641, 3.231, 8.156], [7.298, 5.105, 3.666], [7.5, 13.105, 9.512], [7.996, 6.855, 7.184], [13.322, 13.696, 6.51], [9.2, 11.206, 6.477], [2.128, 9.499, 3.635], [5.409, 1.215, 4.54], [10.677, 8.547, 9.314], [13.853, 4.76, 11.155], [8.914, 0.801, 6.79], [7.939, 3.388, 9.498], [12.63, 9.27, 6.165], [8.628, 0.807, 13.066]]}}, "run_times": ["melt and quench on a learned NEP in LAMMPS, and an anneal on PET-MAD-S 1.6, 6 runs (97 to 103 atoms): 1,157 to 1,234 s each on 4 vCPUs (AMD EPYC).", "r²SCAN+rVV10 relaxation in VASP, 6 runs (97 to 103 atoms): 301 to 1,877 s each on 16 vCPUs (AMD EPYC, Intel Xeon).", "r²SCAN response to a field in VASP, 4 runs (97 to 103 atoms): 1,417 to 3,755 s each on 16 vCPUs (AMD EPYC, Intel Xeon).", "r²SCAN+rVV10 force constants in VASP, 4 runs (97 to 103 atoms): 462 to 606 s each on 16 vCPUs (AMD EPYC).", "r²SCAN+rVV10 elastic constants in VASP, 6 runs (97 to 103 atoms): 677 to 1,508 s each on 16 vCPUs (AMD EPYC).", "HSE06 levels in VASP, 4 runs (97 to 103 atoms): 218 to 315 s each on 16 vCPUs (AMD EPYC).", "r²SCAN optical spectrum in VASP, 4 runs (97 to 103 atoms): 414 to 729 s each on 16 vCPUs (AMD EPYC, Intel Xeon)."]}